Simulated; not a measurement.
{"formula": "Cd2MnNbO6", "space_group": "C2/m", "property": "effective masses", "method": {"name": "r²SCAN+U without spin–orbit coupling or phonons, as the bare bands' conductivity masses, averaged over each edge's carriers at 300 K", "program": "The DFT code and BoltzTraP2 26.3.1", "known_error": "We have no test on magnets, whose masses depend strongly on the functional and the U."}, "notes": ["A carrier's mass is the harmonic mean over directions.", "The distance to the next band is the least at one k-point, among the states within 0.1 eV of the edge.", "The moments are held in their order, which a real crystal may have lost at 300 K. Another order, even of nearly the same energy, can halve or double a heavy mass.", "Values are capped at 50 mₑ. A heavier mass is only rough, and the interpolation's noise can make it far too light.", "These masses can depend strongly on the U, and with the same U two codes differed by a quarter in one of our tests. Real carriers in such a crystal may hop as small polarons, which are left out.", "The remaining notes are on the crystal's structure and ground state.", "In our tests on oxides, the gap in r²SCAN with a U missed measured ones by 0.5 eV on average, and was about as often too wide as too narrow.", "r²SCAN+U can choose the wrong magnetic order, or give one to a crystal that really has none."], "caution": "Some of these results are doubtful; see the notes after them.", "structure": {"cell": {"a": 9.594, "b": 5.469, "c": 5.287, "beta": 122.45}, "sites": [["Cd", "4i", 0.2494, 0, 0.776], ["Mn", "2a", 0, 0, 0], ["Nb", "2d", 0, 0.5, 0.5], ["O", "4i", 0.2706, 0, 0.3922], ["O", "8j", 0.0635, 0.2445, 0.8182]], "relaxed_in": "r²SCAN+U (U = 1.7 eV on Mn)", "starting_structure": "a calculated one from the Alexandria database"}, "values": {"electron_mass_mₑ": 0.95, "electron_masses_by_direction_mₑ": {"along c": 0.63, "along b": 0.64, "normal to the bc plane": "over 50"}, "electron_density_of_states_mass_mₑ": 3.0, "effective_density_of_conduction_states_at_300_K_per_cm3": 1.3e+20, "distance_to_the_next_conduction_band_of_its_spin_eV": 0.88, "hole_mass_mₑ": 1.2, "hole_masses_by_direction_mₑ": {"normal to the bc plane": 0.48, "along c": 4.2, "along b": 4.7}, "hole_density_of_states_mass_mₑ": 2.6, "effective_density_of_valence_states_at_300_K_per_cm3": 1.1e+20, "distance_to_the_next_valence_band_of_its_spin_eV": 0.95}, "ground_state": {"method": "r²SCAN+U", "program": "dft", "energy_above_hull_meV_per_atom": 37, "magnetic_order": "antiferromagnetic"}, "notes_on_the_results": {"notes": ["Electrons: 0.63 mₑ along c, 0.64 along b and 170 normal to the bc plane, with a harmonic mean of 0.95. Their density-of-states mass, with all bands and valleys, is 2.97 mₑ. At the edge's own wavevector, the next band of its spin lies 1.18 eV higher. Among the states within 0.1 eV of the edge, that vertical distance falls to about 0.88 eV.", "The gap of these bands, 1.29 eV, is well under HSE06's, 2.68, but HSE06 can overstate the gaps of such compounds, so either may be the nearer.", "The magnetic cell is twice as large as the crystal's primitive cell. That folds the bands, so the next band can be the same one, brought from another wavevector.", "The remaining notes are on the crystal's structure and ground state.", "In rougher runs, whose k-points may differ, another magnetic order lies only 1.7 meV per Mn above the one that is given, and has a gap in r²SCAN+U that is about 0.5 eV wider."]}, "run_times": {"this_property": ["r²SCAN+U single point with band energies, 5 runs (20 atoms, 192 k-points, spin-polarised): from 47 s (bands at 298 k-points) to 2.6 min (bands at 320 k-points) on 16 vCPUs (Intel Xeon), summing to 6.8 min.", "BoltzTraP2, band interpolation and Boltzmann transport (20 atoms, 4 bands, 647 irreducible k-points): 8 s on 4 vCPUs (AMD EPYC).", "Together these used 1.8 vCPU-hours."]}}